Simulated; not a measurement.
{"series": "added N, on bare Al(110)", "what_changes": "the coverage", "about": "These values are gathered from the members' own records, and the series may have further members that aren't given here. A pair of members is compared in the methods that have both. The methods disagree on it if two put it in opposite orders, each by more than any stated margin, and it's otherwise too close to tell if one is within that margin. Signs are counted likewise. A percentage is null where the mean size is within the margin. Agreement between methods doesn't show that they're right.", "quantities": [{"quantity": "the mean energy of 1/2 N₂(g) → N(surface), in eV", "methods_and_checks": ["r²SCAN+rVV10, on the lowest structures that a search on learned potentials and DFT's relaxations found. A mean or a change counts from the starting surface. RPBE and rev-vdW-DF2 are single points on the r²SCAN+rVV10 structures and lattice, and of those only rev-vdW-DF2 has dispersion. The cell keeps the untreated lattice, so a modified layer can be strained. Energies have no zero-point, thermal or spin–orbit terms, and none is a barrier. Against measurements, r²SCAN+rVV10 overbound atoms on metals by a mean 12% of their bonds (28% for halogens), where RPBE erred by 5%, and its shifts of levels were off by 38%. Both missed our marks."], "members": [{"member": "1.1 per nm², or 1/8 for each (1×1) cell of the unreconstructed face", "note": "The added atoms lie on the surface, and break none of its back bonds.", "r²SCAN+rVV10": -1.38, "RPBE": -0.7, "rev-vdW-DF2": -1.25}, {"member": "2.2 per nm², or 1/4 for each (1×1) cell of the unreconstructed face", "note": "Back bonds broken in the cell: 3. Added atoms that lie beneath a neighbour: 2.", "r²SCAN+rVV10": -1.56, "RPBE": -0.83, "rev-vdW-DF2": -1.49}, {"member": "4.4 per nm², or 1/2 for each (1×1) cell of the unreconstructed face", "note": "Back bonds broken in the cell: 6. Added atoms that lie beneath a neighbour: 3. Atoms other than H, N, O, S and halogens that lie over 1.2 Å from the starting places that they best match: 1 Al (up to 3.7 Å). New bonds among the surface's own atoms: 2 Al–Al.", "r²SCAN+rVV10": -1.75, "RPBE": -1.04, "rev-vdW-DF2": -1.62}, {"member": "6.7 per nm², or 3/4 for each (1×1) cell of the unreconstructed face", "note": "Back bonds broken in the cell: 11. Added atoms that lie beneath a neighbour: 4. Atoms other than H, N, O, S and halogens that lie over 1.2 Å from the starting places that they best match: 1 Al (up to 1.4 Å).", "r²SCAN+rVV10": -1.93, "RPBE": -1.18, "rev-vdW-DF2": -1.79}, {"member": "8.9 per nm², or 1 for each (1×1) cell of the unreconstructed face", "note": "Back bonds broken in the cell: 31. Added atoms that lie beneath a neighbour: 3. Atoms other than H, N, O, S and halogens that lie over 1.2 Å from the starting places that they best match: 7 Al (up to 2.7 Å; 2 lifted by over 1.5 Å, and at most 2.3). New bonds among the surface's own atoms: 2 Al–Al.", "r²SCAN+rVV10": -2.0, "RPBE": -1.37, "rev-vdW-DF2": -1.93}, {"member": "13.3 per nm², or 3/2 for each (1×1) cell of the unreconstructed face", "note": "Back bonds broken in the cell: 36. Added atoms that lie beneath a neighbour: 4. Atoms other than H, N, O, S and halogens that lie over 1.2 Å from the starting places that they best match: 9 Al (up to 2.8 Å; 3 lifted by over 1.5 Å, and at most 2.4). With so many moved, another matching of the atoms could give far fewer broken and new bonds. New bonds among the surface's own atoms: 3 Al–Al.", "r²SCAN+rVV10": -2.35, "RPBE": -1.63, "rev-vdW-DF2": -2.2}, {"member": "17.8 per nm², or 2 for each (1×1) cell of the unreconstructed face", "note": "Back bonds broken in the cell: 48. Added atoms that lie beneath a neighbour: 7. Atoms other than H, N, O, S and halogens that lie over 1.2 Å from the starting places that they best match: 11 Al (up to 3.3 Å; 5 lifted by over 1.5 Å, and at most 2.7). With so many moved, another matching of the atoms could give far fewer broken and new bonds. New bonds among the surface's own atoms: 1 Al–Al.", "r²SCAN+rVV10": -2.43, "RPBE": -1.67, "rev-vdW-DF2": -2.27}], "agreement": {"margin": 0.03, "all methods": {"on_each_member's_sign": {"agree": 7, "disagree": 0}, "on_each_pair's_order": {"agree": 21, "disagree": 0}}, "RPBE against r²SCAN+rVV10": {"on_each_member's_sign": {"agree": 7, "disagree": 0}, "on_each_pair's_order": {"agree": 21, "disagree": 0}, "mean_difference": 0.711, "mean_absolute_difference_as_percent_of_the_mean_size": 37.2, "mean_absolute_difference_in_changes_between_members_as_percent_of_their_mean_size": 11.0}, "rev-vdW-DF2 against r²SCAN+rVV10": {"on_each_member's_sign": {"agree": 7, "disagree": 0}, "on_each_pair's_order": {"agree": 21, "disagree": 0}, "mean_difference": 0.121, "mean_absolute_difference_as_percent_of_the_mean_size": 6.3, "mean_absolute_difference_in_changes_between_members_as_percent_of_their_mean_size": 8.8}}}, {"quantity": "the change of the work function, in eV", "methods_and_checks": [{"for": ["1.1 per nm², or 1/8 for each (1×1) cell of the unreconstructed face"], "about": "r²SCAN+rVV10, on the lowest structures that a search on learned potentials and DFT's relaxations found. A mean or a change counts from the starting surface. RPBE and rev-vdW-DF2 are single points on the r²SCAN+rVV10 structures and lattice, and of those only rev-vdW-DF2 has dispersion. The cell keeps the untreated lattice, so a modified layer can be strained. Energies have no zero-point, thermal or spin–orbit terms, and none is a barrier. Against measurements, r²SCAN+rVV10 overbound atoms on metals by a mean 12% of their bonds (28% for halogens), where RPBE erred by 5%, and its shifts of levels were off by 38%. Both missed our marks."}, {"for": ["2.2 per nm², or 1/4 for each (1×1) cell of the unreconstructed face", "4.4 per nm², or 1/2 for each (1×1) cell of the unreconstructed face", "6.7 per nm², or 3/4 for each (1×1) cell of the unreconstructed face", "8.9 per nm², or 1 for each (1×1) cell of the unreconstructed face", "13.3 per nm², or 3/2 for each (1×1) cell of the unreconstructed face", "17.8 per nm², or 2 for each (1×1) cell of the unreconstructed face"], "about": "r²SCAN+rVV10, on the lowest structures that a search on learned potentials and DFT's relaxations found. A mean or a change counts from the starting surface. RPBE and rev-vdW-DF2 are single points on the r²SCAN+rVV10 structures and lattice, and of those only rev-vdW-DF2 has dispersion. The cell keeps the untreated lattice, so a modified layer can be strained. Energies have no zero-point, thermal or spin–orbit terms, and none is a barrier. Against measurements, r²SCAN+rVV10 overbound atoms on metals by a mean 12% of their bonds (28% for halogens), where RPBE erred by 5%, and its shifts of levels were off by 38%. Both missed our marks. A rebuilt layer's shift of levels depends on the structure that its search ended in, which all the methods share. In 76 such layers a second search moved it by a mean 22% (0.24 eV) in r²SCAN+rVV10, and by up to 2 eV, with a change of sign. It moved 78 plain overlayers' shifts by a mean 4%, and seven of those by 0.05 to 0.5 eV."}], "members": [{"member": "1.1 per nm², or 1/8 for each (1×1) cell of the unreconstructed face", "r²SCAN+rVV10": -0.02, "RPBE": -0.04, "rev-vdW-DF2": -0.04}, {"member": "2.2 per nm², or 1/4 for each (1×1) cell of the unreconstructed face", "r²SCAN+rVV10": 0.0, "RPBE": -0.02, "rev-vdW-DF2": -0.02}, {"member": "4.4 per nm², or 1/2 for each (1×1) cell of the unreconstructed face", "r²SCAN+rVV10": -0.42, "RPBE": -0.4, "rev-vdW-DF2": -0.38}, {"member": "6.7 per nm², or 3/4 for each (1×1) cell of the unreconstructed face", "r²SCAN+rVV10": 0.29, "RPBE": 0.23, "rev-vdW-DF2": 0.26}, {"member": "8.9 per nm², or 1 for each (1×1) cell of the unreconstructed face", "r²SCAN+rVV10": -0.78, "RPBE": -0.77, "rev-vdW-DF2": -0.68}, {"member": "13.3 per nm², or 3/2 for each (1×1) cell of the unreconstructed face", "r²SCAN+rVV10": -0.93, "RPBE": -0.91, "rev-vdW-DF2": -0.77}, {"member": "17.8 per nm², or 2 for each (1×1) cell of the unreconstructed face", "r²SCAN+rVV10": -0.85, "RPBE": -0.86, "rev-vdW-DF2": -0.72}], "agreement": {"margin": 0.03, "all methods": {"on_each_member's_sign": {"agree": 5, "disagree": 0, "too_close_to_tell": 2}, "on_each_pair's_order": {"agree": 20, "disagree": 0, "too_close_to_tell": 1}}, "RPBE against r²SCAN+rVV10": {"on_each_member's_sign": {"agree": 5, "disagree": 0, "too_close_to_tell": 2}, "on_each_pair's_order": {"agree": 20, "disagree": 0, "too_close_to_tell": 1}, "mean_difference": -0.00857, "mean_absolute_difference_as_percent_of_the_mean_size": 4.9, "mean_absolute_difference_in_changes_between_members_as_percent_of_their_mean_size": 5.7}, "rev-vdW-DF2 against r²SCAN+rVV10": {"on_each_member's_sign": {"agree": 5, "disagree": 0, "too_close_to_tell": 2}, "on_each_pair's_order": {"agree": 20, "disagree": 0, "too_close_to_tell": 1}, "mean_difference": 0.0514, "mean_absolute_difference_as_percent_of_the_mean_size": 15.2, "mean_absolute_difference_in_changes_between_members_as_percent_of_their_mean_size": 16.2}}}, {"quantity": "the energy to take off Al(g), in eV", "methods_and_checks": ["r²SCAN+rVV10. Each value is one local removal from the lowest structure that a search found, with ligands from within 5 Å. What stays behind was only relaxed, so a value is an upper bound, and can jump by several eV between members with the atom that was within reach and how well its hole heals. All the methods share those structures, so their agreement doesn't make such a jump a trend in etching. None has been checked against a measurement. RPBE and rev-vdW-DF2 are single points on the r²SCAN+rVV10 structures and lattice, and of those only rev-vdW-DF2 has dispersion. The cell keeps the untreated lattice, so a modified layer can be strained. Energies have no zero-point, thermal or spin–orbit terms, and none is a barrier."], "members": [{"member": "1.1 per nm², or 1/8 for each (1×1) cell of the unreconstructed face", "note": "Bonds cut: 7 Al–Al and 1 Al–N.", "r²SCAN+rVV10": 3.74, "RPBE": 3.15, "rev-vdW-DF2": 3.23}, {"member": "2.2 per nm², or 1/4 for each (1×1) cell of the unreconstructed face", "note": "Bonds cut: 7 Al–Al and 1 Al–N.", "r²SCAN+rVV10": 3.89, "RPBE": 3.32, "rev-vdW-DF2": 3.51}, {"member": "4.4 per nm², or 1/2 for each (1×1) cell of the unreconstructed face", "note": "Bonds cut: 11 Al–Al and 1 Al–N.", "r²SCAN+rVV10": 4.03, "RPBE": 3.3, "rev-vdW-DF2": 3.49}, {"member": "6.7 per nm², or 3/4 for each (1×1) cell of the unreconstructed face", "note": "Bonds cut: 7 Al–Al.", "r²SCAN+rVV10": 4.27, "RPBE": 3.51, "rev-vdW-DF2": 3.82}, {"member": "8.9 per nm², or 1 for each (1×1) cell of the unreconstructed face", "note": "Bonds cut: 9 Al–Al and 1 Al–N.", "r²SCAN+rVV10": 4.08, "RPBE": 3.36, "rev-vdW-DF2": 3.59}, {"member": "13.3 per nm², or 3/2 for each (1×1) cell of the unreconstructed face", "note": "Bonds cut: 9 Al–Al and 1 Al–N.", "r²SCAN+rVV10": 3.77, "RPBE": 3.14, "rev-vdW-DF2": 3.4}, {"member": "17.8 per nm², or 2 for each (1×1) cell of the unreconstructed face", "note": "Bonds cut: 6 Al–Al and 2 Al–N.", "r²SCAN+rVV10": 4.31, "RPBE": 3.65, "rev-vdW-DF2": 3.89}], "agreement": {"margin": 0.03, "all methods": {"on_each_member's_sign": {"agree": 7, "disagree": 0}, "on_each_pair's_order": {"agree": 19, "disagree": 0, "too_close_to_tell": 2}}, "RPBE against r²SCAN+rVV10": {"on_each_member's_sign": {"agree": 7, "disagree": 0}, "on_each_pair's_order": {"agree": 19, "disagree": 0, "too_close_to_tell": 2}, "mean_difference": -0.666, "mean_absolute_difference_as_percent_of_the_mean_size": 16.6, "mean_absolute_difference_in_changes_between_members_as_percent_of_their_mean_size": 32.4}, "rev-vdW-DF2 against r²SCAN+rVV10": {"on_each_member's_sign": {"agree": 7, "disagree": 0}, "on_each_pair's_order": {"agree": 19, "disagree": 0, "too_close_to_tell": 2}, "mean_difference": -0.451, "mean_absolute_difference_as_percent_of_the_mean_size": 11.2, "mean_absolute_difference_in_changes_between_members_as_percent_of_their_mean_size": 29.0}}}]}